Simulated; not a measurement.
{"formula": "AgOF2", "space_group": "C2", "property": "altermagnetism and spin splitting", "method": {"name": "r²SCAN+rVV10", "program": "dft", "known_error": "Its classing of a given order agreed with a second analysis for all 137 antiferromagnets in our tests, so it is as sure as the calculated order and structure."}, "notes": ["The remaining notes are on the crystal's structure and ground state.", "Without a U, the gap in r²SCAN+rVV10 of a compound with moments on an open d shell can be several times too narrow.", "r²SCAN+rVV10 can choose the wrong magnetic order, or give one to a crystal that really has none."], "structure": {"cell": {"a": 11.912, "b": 3.811, "c": 5.795, "beta": 93.15}, "sites": [["Ag", "4c", 0.2489, 0, 0.2465], ["O", "4c", 0.0012, 0.3937, 0.3962], ["F", "4c", 0.1693, 0.5892, 0.0597], ["F", "4c", 0.1748, 0.9049, 0.5604]], "relaxed_in": "r²SCAN+rVV10", "starting_structure": "a calculated one from the Alexandria database"}, "values": {"is_altermagnet": false, "largest_spin_moment_within_a_sphere_μB": 0.56, "best_other_order_less_best_altermagnet_meV_per_magnetic_atom": -245}, "ground_state": {"method": "r²SCAN+rVV10", "program": "dft", "energy_above_hull_meV_per_atom": 79, "magnetic_order": "antiferromagnetic"}, "notes_on_the_results": {"notes": ["In the calculated order, spins are parallel out to 3.43 Å, and opposed in all of the Ag–Ag pairs at 3.50 Å and in none at 3.81 Å. The real crystal's pattern can be another.", "It isn't an altermagnet, since a translation takes one spin's atoms to the other's, which makes the two spins' bands the same at every k-point. Of the orders that were searched, the best altermagnet lies 245 meV per Ag higher. That compares the best order of each sort on the structure and k-points of the search's rougher runs, and so leaves out what each gains by relaxing.", "The remaining notes are on the crystal's structure and ground state.", "The crystal's relaxation began in space group P1 with 8 atoms in the primitive cell, and ended within 0.03 Å of the higher symmetry of space group C2."]}}